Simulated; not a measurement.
{"material": "amorphous SiO₂/largely crystalline HfO₂ with an oxide layer of 50% Dy and 50% Zr, at 3.6×10¹⁴ cations/cm²", "family": "thinner and thicker dipole layers between amorphous silica and largely crystalline hafnia", "design": {"dopant": "Dy", "codopant": "Zr", "share": 50, "cations": 4}, "added_cations_1e14_per_cm2": {"Dy": 1.81, "Zr": 1.81}, "method": "Learned potentials made this structure. NEP89 quenched the two films, and PET-MAD relaxed them, and then, with every mass set to 25 u, melted the middle of the stack at 5000 K, held it at 3200 K for 4.5 ps, cooled it to 1400 K in 9 ps and then to 100 K, and relaxed it. r²SCAN in our DFT code at 500 eV (PAW, Γ point, dipole correction) then relaxed it for up to 12 steps, towards 0.12 eV/Å. Atoms tagged 0 stayed where the potentials put them, and those tagged 2 moved as one body. The undoped stacks' and crystalline oxides' values were calculated beforehand in our DFT code, with the same PAW files. A threshold shift is the vacuum step of a blank, which is the same stack with a layer of HfO₂, less this stack's. The learned potential is poor for open 4f shells, so it melted Y in place of Dy, and only the DFT relaxation tells the two apart. There Dy is trivalent, with its 4f electrons held in the core, so their levels are left out of the gap. The blank's layer has as many cations as this one. What HSE06 adds to the blank is taken from a blank with eight. No cell was tested for whether bonds still join the silica to the hafnia.", "check_against_measurements": "At this dose the method failed its check. With La, Al and Y, mean shifts from the blank were 0.165 V off, where predicting no shift gives 0.166, though the three came out in the measured order. From the stack with no layer, which wasn't the check's zero, they were 0.05 V off. The measured values were interpolated or scaled from other doses, and the other elements and quantities are unchecked at this one. Measured with Dy alone, in other stacks: about −0.25 V from a 1 nm cap, of which an unknown share reached the interface (Van Elshocht et al., Journal of Vacuum Science and Technology B 27, 209, 2009). No measured shift was compared for Zr.", "limits": "There is no silicon channel, gate metal or fixed charge, and the layer was put at the interface by hand. The potentials have no explicit long-range electrostatics. PET-MAD's energies favour large dipoles more than r²SCAN's do, so it probably exaggerates differences between layers. The slab's free faces can set its gap. The melt's height is fixed by an assumed volume for each oxide, which the added thickness mostly repeats.", "note": "This is one small glass. Its step scatters from glass to glass by 0.6 to 1.2 V, depending on the layer, so only the mean of many is a prediction. A state's shares are as our DFT code divides it among the atoms, and another division would give other shares.", "caution": "Some of these results are doubtful; see the notes after them.", "zero_of_the_shifts": "The blank only adds HfO₂ to HfO₂, which should shift nothing, yet its vacuum step lies 0.21 ± 0.05 V from that of the stack with no layer, for an unknown cause. So the zero of these shifts is unsure by about that much, and those from the blank were mostly more negative than the measured ones. This layer's mean shift is negative from the blank and positive from the stack with no layer, so the calculation doesn't show which way it moves a threshold.", "threshold_shift_of_all_cells_V": {"mean": -0.064, "standard_error": 0.065, "cells": 128, "mean_from_the_stack_with_no_layer": 0.15}, "r2SCAN": {"vacuum_step_hafnia_less_silica_eV": -1.98, "slab_gap_eV": 4.183, "highest_filled_state_shares": {"O": 0.95, "Si": 0.0, "Hf": 0.05, "Dy": 0.0, "Zr": 0.0}, "lowest_empty_state_shares": {"O": 0.4, "Si": 0.0, "Hf": 0.59, "Dy": 0.0, "Zr": 0.0}, "threshold_shift_V": 0.114, "largest_force_left_eV_per_angstrom": 0.11, "dopants": {"Dy": {"effective_coordination_number": 5.25, "oxygen_bond_angstrom": 2.264, "share_of_its_oxygens_on_Si": 0.2, "share_of_its_oxygens_on_Hf": 0.8}, "Zr": {"effective_coordination_number": 5.01, "oxygen_bond_angstrom": 2.057, "share_of_its_oxygens_on_Si": 0.56, "share_of_its_oxygens_on_Hf": 0.33}}, "Si_O_Si_bridges": 42, "oxygens_on_one_Si": 12, "O_O_bonds": 0}, "structure_from_the_learned_potentials": {"cell_angstrom": [10.5, 10.5, 28.0], "elements": "O Si O O Si Si O O O O O Si O Si O Si O O Si O O O O Si Si O Si O Si O Si O O O Si Si O O Si O O O Si O Si O Si Si Si O O O Si Si O O O Si O O O O O O O Si O O O O O O O O O Hf Hf O O O O O O O O Hf O O O O O O O Hf O O O O O O Hf Hf O O O O Hf O Hf Hf O O O Hf Hf O O O O Hf O O O Hf O Hf O O O Hf Hf Hf O Hf O Hf O Hf Hf Hf Hf O O Hf Dy O Zr Dy O O O Zr O O O", "tags": "10000011001001100010110110111100101010111001000100110000111000100000101021221112222212211222121221111221111112211112122111212222222222111122111111111111111", "positions_angstrom": [[8.357, 9.249, 9.727], [5.124, 1.172, 6.294], [5.323, 3.706, 8.632], [8.865, 1.651, 5.996], [7.66, 2.62, 6.515], [10.136, 1.412, 6.967], [6.362, 9.05, 14.824], [3.638, 0.412, 10.466], [8.237, 4.099, 6.263], [4.528, 6.225, 8.638], [2.328, 7.893, 12.207], [8.641, 9.618, 8.123], [7.549, 8.554, 5.272], [3.28, 0.877, 11.984], [2.991, 2.46, 11.951], [0.167, 6.698, 8.658], [8.772, 8.165, 7.421], [3.753, 8.69, 9.099], [2.829, 9.946, 9.452], [9.89, 0.076, 7.845], [9.334, 4.482, 10.115], [8.714, 7.493, 14.064], [0.75, 8.021, 7.861], [9.473, 0.435, 15.659], [1.417, 9.15, 11.795], [2.434, 0.303, 8.157], [7.425, 8.273, 10.7], [8.023, 6.782, 11.129], [2.312, 3.674, 11.104], [3.286, 4.234, 9.954], [5.025, 7.752, 8.682], [9.002, 6.321, 5.453], [6.387, 1.91, 10.373], [10.246, 2.674, 7.995], [10.008, 8.458, 13.772], [6.013, 2.256, 8.828], [10.364, 8.928, 12.267], [3.163, 4.462, 7.234], [10.04, 3.069, 9.645], [2.111, 4.879, 12.14], [7.756, 1.051, 12.538], [3.552, 1.296, 5.913], [1.809, 5.321, 6.932], [1.988, 0.024, 12.494], [9.44, 5.14, 6.481], [1.423, 5.681, 8.485], [2.34, 0.419, 6.548], [9.381, 5.836, 11.047], [8.935, 7.883, 5.813], [7.305, 10.165, 7.399], [1.484, 9.431, 10.198], [0.684, 7.457, 14.286], [4.047, 4.688, 8.626], [1.264, 8.144, 6.312], [5.156, 1.198, 7.931], [0.493, 4.634, 6.212], [6.139, 7.922, 9.801], [7.734, 2.137, 11.304], [9.059, 1.978, 10.371], [9.471, 5.82, 7.959], [0.996, 1.225, 6.142], [10.416, 8.448, 5.409], [9.854, 5.492, 12.551], [2.024, 6.709, 6.066], [6.22, 2.295, 5.803], [6.49, 9.203, 6.351], [7.465, 2.416, 8.12], [5.609, 8.139, 7.206], [10.369, 6.868, 10.22], [2.268, 9.375, 6.025], [0.994, 3.064, 10.356], [5.518, 10.246, 5.616], [4.386, 5.07, 22.678], [4.349, 6.421, 13.804], [6.87, 10.319, 20.911], [8.345, 3.319, 22.297], [6.694, 8.747, 16.892], [6.359, 6.883, 16.232], [1.263, 5.083, 14.956], [1.62, 3.316, 20.912], [4.388, 8.568, 22.675], [6.867, 3.32, 20.915], [9.593, 3.328, 20.71], [4.388, 1.569, 22.675], [4.554, 0.527, 12.908], [5.755, 5.07, 21.205], [4.346, 10.321, 20.718], [2.669, 3.473, 17.377], [5.599, 8.3, 18.66], [1.62, 6.816, 20.914], [1.946, 1.564, 22.725], [9.64, 1.571, 22.664], [2.949, 1.615, 19.113], [0.507, 5.066, 21.197], [5.418, 3.172, 17.006], [7.2, 8.57, 22.726], [1.945, 5.064, 22.727], [0.116, 8.569, 19.085], [2.998, 8.686, 18.916], [5.505, 1.604, 19.029], [1.592, 1.711, 17.599], [0.51, 8.565, 21.194], [4.342, 6.821, 20.719], [6.558, 1.563, 14.9], [5.513, 10.364, 17.131], [7.92, 4.817, 14.783], [6.681, 1.568, 17.24], [8.118, 0.018, 16.544], [6.313, 10.474, 13.437], [0.51, 1.565, 21.194], [7.201, 1.568, 22.725], [8.291, 5.134, 18.638], [7.994, 3.115, 16.896], [9.449, 10.228, 18.575], [4.238, 3.237, 18.621], [1.946, 8.567, 22.725], [0.211, 1.507, 19.114], [6.869, 6.819, 20.915], [1.623, 10.316, 20.909], [7.888, 2.836, 14.19], [10.064, 6.219, 16.689], [0.034, 0.354, 16.894], [9.639, 5.071, 22.671], [9.259, 3.233, 18.531], [9.64, 8.568, 22.666], [8.346, 6.817, 22.298], [4.34, 3.324, 20.72], [9.593, 6.82, 20.71], [7.198, 5.069, 22.728], [3.091, 3.315, 22.304], [8.346, 10.317, 22.295], [5.758, 1.568, 21.204], [9.596, 10.32, 20.71], [3.093, 10.315, 22.301], [0.443, 5.218, 19.004], [4.008, 7.06, 18.701], [2.878, 6.208, 17.357], [3.949, 10.378, 18.51], [3.092, 6.815, 22.304], [5.758, 8.569, 21.203], [9.576, 6.792, 18.579], [5.19, 5.106, 18.947], [0.174, 3.257, 17.141], [1.342, 5.028, 17.002], [6.752, 4.934, 17.095], [7.672, 3.452, 12.263], [9.835, 5.777, 14.57], [6.426, 7.033, 13.954], [8.32, 8.45, 18.086], [9.768, 9.778, 14.622], [2.782, 0.299, 16.972], [2.451, 6.321, 13.426], [8.183, 1.407, 18.735], [6.87, 8.882, 12.126], [9.449, 1.83, 14.864]]}, "structure_after_r2SCAN": {"cell_angstrom": [10.5, 10.5, 28.0], "elements": "O Si O O Si Si O O O O O Si O Si O Si O O Si O O O O Si Si O Si O Si O Si O O O Si Si O O Si O O O Si O Si O Si Si Si O O O Si Si O O O Si O O O O O O O Si O O O O O O O O O Hf Hf O O O O O O O O Hf O O O O O O O Hf O O O O O O Hf Hf O O O O Hf O Hf Hf O O O Hf Hf O O O O Hf O O O Hf O Hf O O O Hf Hf Hf O Hf O Hf O Hf Hf Hf Hf O O Hf Dy O Zr Dy O O O Zr O O O", "tags": "10000011001001100010110110111100101010111001000100110000111000100000101021221112222212211222121221111221111112211112122111212222222222111122111111111111111", "positions_angstrom": [[8.365, 9.248, 9.723], [5.124, 1.172, 6.294], [5.323, 3.706, 8.632], [8.865, 1.651, 5.996], [7.66, 2.62, 6.515], [10.136, 1.412, 6.967], [6.407, 9.096, 14.697], [3.625, 0.439, 10.456], [8.237, 4.099, 6.263], [4.528, 6.225, 8.638], [2.365, 7.936, 12.097], [8.641, 9.618, 8.123], [7.549, 8.554, 5.272], [3.249, 0.901, 11.968], [2.944, 2.481, 11.961], [0.167, 6.698, 8.658], [8.772, 8.165, 7.421], [3.753, 8.69, 9.099], [2.844, 9.955, 9.438], [9.89, 0.076, 7.845], [9.274, 4.466, 10.059], [8.747, 7.54, 13.95], [0.75, 8.021, 7.861], [9.519, 0.523, 15.445], [1.418, 9.177, 11.719], [2.434, 0.303, 8.157], [7.429, 8.27, 10.669], [8.003, 6.772, 11.109], [2.292, 3.686, 11.081], [3.284, 4.205, 9.937], [5.025, 7.752, 8.682], [9.002, 6.321, 5.453], [6.378, 1.88, 10.364], [10.246, 2.674, 7.995], [10.033, 8.496, 13.645], [6.013, 2.256, 8.828], [10.358, 8.93, 12.133], [3.163, 4.462, 7.234], [10.025, 3.068, 9.623], [2.093, 4.928, 12.069], [7.79, 1.03, 12.471], [3.552, 1.296, 5.913], [1.809, 5.321, 6.932], [1.964, 0.034, 12.468], [9.44, 5.14, 6.481], [1.423, 5.681, 8.485], [2.34, 0.419, 6.548], [9.343, 5.811, 10.988], [8.935, 7.883, 5.813], [7.305, 10.165, 7.399], [1.471, 9.468, 10.137], [0.709, 7.5, 14.155], [4.047, 4.688, 8.626], [1.264, 8.144, 6.312], [5.156, 1.198, 7.931], [0.493, 4.634, 6.212], [6.143, 7.916, 9.788], [7.738, 2.125, 11.263], [9.061, 1.965, 10.342], [9.471, 5.82, 7.959], [0.996, 1.225, 6.142], [10.416, 8.448, 5.409], [9.832, 5.432, 12.473], [2.024, 6.709, 6.066], [6.22, 2.295, 5.803], [6.49, 9.203, 6.351], [7.465, 2.416, 8.12], [5.609, 8.139, 7.206], [10.353, 6.853, 10.212], [2.268, 9.375, 6.025], [0.966, 3.089, 10.35], [5.518, 10.246, 5.616], [4.425, 5.172, 22.424], [4.391, 6.472, 13.711], [6.909, 10.42, 20.657], [8.384, 3.421, 22.043], [6.736, 8.832, 16.726], [6.307, 6.985, 16.122], [1.298, 5.154, 14.793], [1.659, 3.418, 20.658], [4.427, 8.67, 22.421], [6.906, 3.422, 20.661], [9.632, 3.429, 20.456], [4.427, 1.67, 22.421], [4.528, 0.555, 12.884], [5.794, 5.172, 20.951], [4.384, 10.423, 20.464], [2.722, 3.575, 17.135], [5.681, 8.447, 18.536], [1.659, 6.917, 20.66], [1.985, 1.666, 22.471], [9.679, 1.673, 22.41], [2.975, 1.713, 18.871], [0.546, 5.168, 20.943], [5.466, 3.269, 16.776], [7.239, 8.672, 22.472], [1.984, 5.165, 22.473], [0.173, 8.675, 18.835], [3.064, 8.756, 18.624], [5.532, 1.711, 18.792], [1.65, 1.819, 17.347], [0.549, 8.667, 20.94], [4.381, 6.923, 20.465], [6.566, 1.619, 14.775], [5.554, 10.446, 16.925], [7.868, 4.963, 14.657], [6.704, 1.647, 17.016], [8.177, 0.096, 16.34], [6.308, 10.516, 13.34], [0.549, 1.667, 20.94], [7.24, 1.67, 22.471], [8.353, 5.198, 18.391], [8.047, 3.172, 16.604], [9.505, 10.322, 18.335], [4.278, 3.34, 18.376], [1.985, 8.669, 22.471], [0.252, 1.611, 18.864], [6.908, 6.92, 20.661], [1.662, 10.418, 20.655], [7.882, 2.933, 14.126], [10.116, 6.321, 16.497], [0.09, 0.464, 16.668], [9.678, 5.173, 22.417], [9.298, 3.3, 18.282], [9.679, 8.669, 22.412], [8.385, 6.919, 22.044], [4.379, 3.426, 20.466], [9.632, 6.922, 20.456], [7.237, 5.17, 22.474], [3.13, 3.417, 22.05], [8.386, 10.419, 22.041], [5.796, 1.67, 20.95], [9.635, 10.421, 20.456], [3.132, 10.417, 22.047], [0.522, 5.343, 18.778], [4.12, 7.156, 18.439], [2.968, 6.287, 17.125], [3.976, 10.474, 18.268], [3.131, 6.917, 22.05], [5.797, 8.671, 20.949], [9.618, 6.894, 18.352], [5.253, 5.195, 18.715], [0.214, 3.371, 16.91], [1.412, 5.133, 16.816], [6.798, 5.018, 16.87], [7.632, 3.458, 12.193], [9.858, 5.827, 14.436], [6.464, 7.068, 13.811], [8.379, 8.532, 17.875], [9.834, 9.838, 14.459], [2.846, 0.418, 16.711], [2.494, 6.376, 13.323], [8.218, 1.501, 18.505], [6.86, 8.88, 12.082], [9.486, 1.911, 14.643]]}, "notes_on_the_results": {"known_limit": "Where our DFT code holds a lanthanide's 4f shell in the core, it uses pslibrary's PAW files with an added f projector. That projector was set by agreement with VASP, so a repeat in VASP isn't wholly independent. "}, "run_times": ["melt and quench of 2 cells with the learned potential PET-MAD, 64 runs (155 atoms): 1,913 to 5,503 s each on 4 vCPUs (AMD EPYC, Intel Xeon).", "r²SCAN relaxation in our DFT code, 128 runs (155 atoms): 96 to 713 s each on 16 vCPUs (AMD EPYC, Intel Xeon).", "HSE06 single point in our DFT code, 4 runs (155 atoms): 552 to 812 s each on 16 vCPUs (AMD EPYC)."]}